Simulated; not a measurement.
{"formula": "TiOs", "space_group": "Pm-3m", "property": "Seebeck coefficient against doping and temperature", "of": {"carriers": "holes"}, "method": {"name": "Boltzmann equation at a constant relaxation time, on r²SCAN's bands with spin–orbit coupling", "program": "The DFT code and BoltzTraP2 26.3.1", "known_error": "In our tests on six undoped semimetals at 300 K, it had the wrong sign in four, and missed the measured coefficients by 9 to 177 μV/K. In later tests with the DFT code on ScAs and WSi₂, whose bands overlap by over 1 eV, it had the right signs, and missed their small coefficients by up to 7 μV/K. Our only test on a doped crystal whose bands overlap by over 0.1 eV in r²SCAN was Cu₃SbSe₄, which is really a semiconductor, and there it missed measured coefficients by up to 340 μV/K."}, "notes": ["Each mass is that of one parabolic band with as many holes and the same conductivity or Seebeck coefficient. Those are of the holes alone, and count the undoped crystal's own among them.", "While one sign of carrier conducts, the coefficient depends on how the relaxation time changes with energy, and not on its length. The second set of values has scattering in proportion to the density of states, which in doped crystals missed measurements by more, nearly always falling short, and sometimes had the wrong sign. Among undoped semimetals it had the measured sign in CoSi, NbP, NbAs, TaAs and ScAs, but on r²SCAN's bands not in Fe₂VAl.", "Doping only moves the Fermi level in the static crystal's bands, which is crude at 10²¹ per cm³. Phonon drag and polarons are left out, and whether the crystal can be so doped or so heated isn't calculated."], "caution": "Some of these results are doubtful; see the notes after them.", "structure": {"cell": {"a": 3.081}, "sites": [["Ti", "1a", 0, 0, 0], ["Os", "1b", 0.5, 0.5, 0.5]], "relaxed_in": "r²SCAN", "starting_structure": "a measured one from the Crystallography Open Database"}, "values": {"net_doping_per_cm3": [1e+18, 1e+19, 1e+20, 1e+21], "seebeck_coefficient_microvolt_per_K": {"300 K": [3, 3, 3, 4], "600 K": [6, 6, 6, 8], "900 K": [9, 9, 9, 12]}, "seebeck_coefficient_with_scattering_by_density_of_states_microvolt_per_K": {"300 K": [2, 2, 2, 1], "600 K": [4, 4, 4, 2], "900 K": [5, 5, 5, 3]}, "conductivity_over_relaxation_time_1e18_per_ohm_m_s": {"300 K": [310, 310, 310, 320], "600 K": [310, 310, 310, 320], "900 K": [310, 310, 310, 330]}, "undoped_seebeck_coefficient_microvolt_per_K": {"300 K": 3, "600 K": 6, "900 K": 9}, "undoped_seebeck_coefficient_with_scattering_by_density_of_states_microvolt_per_K": {"300 K": 2, "600 K": 4, "900 K": 5}, "undoped_conductivity_over_relaxation_time_1e18_per_ohm_m_s": {"300 K": 310, "600 K": 310, "900 K": 310}, "undoped_carriers_of_each_sign_per_cm3": {"300 K": 2.2e+21, "600 K": 2.2e+21, "900 K": 2.3e+21}, "fermi_level_below_the_valence_band_top_eV": {"300 K": [1.15, 1.15, 1.16, 1.24], "600 K": [1.15, 1.15, 1.16, 1.24], "900 K": [1.15, 1.15, 1.16, 1.24]}, "conductivity_mass_in_electron_masses": {"300 K": [0.34, 0.34, 0.34, 0.35], "600 K": [0.34, 0.34, 0.34, 0.35], "900 K": [0.34, 0.34, 0.35, 0.36]}, "seebeck_mass_in_electron_masses": {"300 K": [0.82, 0.82, 0.82, 0.87], "600 K": [0.81, 0.81, 0.82, 0.87], "900 K": [0.81, 0.81, 0.82, 0.87]}, "highest_power_factor_over_relaxation_time_1e10_W_per_m_K2_s": {"300 K": 0.52, "600 K": 2.2, "900 K": 4.7}, "doping_at_that_power_factor_per_cm3": {"300 K": 1e+21, "600 K": 1e+21, "900 K": 1e+21}, "seebeck_coefficient_at_that_power_factor_microvolt_per_K": {"300 K": 4, "600 K": 8, "900 K": 12}, "overlap_of_these_bands_eV": 1.64}, "ground_state": {"method": "r²SCAN", "program": "dft", "energy_above_hull_meV_per_atom": 0, "magnetic_order": "none"}, "notes_on_the_results": {"notes": ["The undoped crystal's own electrons and holes change the coefficient by 10 μV/K or more up to 10²¹ per cm³ at 300 K, up to 10²¹ at 600 K and up to 10²¹ at 900 K, and the second set's often at heavier doping and lower temperature too. Those values hang on the overlap, and on giving electrons and holes the same relaxation time. HSE06 gives these bands no gap.", "The bands have an overlap of 1.64 eV, against an overlap of 1.36 eV without spin–orbit coupling. A narrow gap or an overlap can change much with the method, and these results with it.", "Within 0.3 eV of their top, the valence bands have maxima at M (3 valleys). Valleys with a barrier of under 15 meV between them count as one.", "BoltzTraP2 interpolated the bands from 805 k-points that symmetry leaves distinct, and misses further points in and around the overlap by about 1 meV.", "If the real crystal has a gap, even HSE06 may leave it too narrow or closed, since the structure was relaxed without one, which can move the bonds that set it.", "The undoped values hang on the overlap, and the coefficient above all on the assumption that electrons and holes have the same relaxation time.", "The highest power factor is sought among the dopings of 10¹⁷ to 10²¹ per cm³ that give the coefficient the carriers' own sign, and leave the Fermi level within 0.5 eV of the overlap. At 300, 600 and 900 K it is still rising at one of those limits. At 300, 600 and 900 K its coefficient is under 100 μV/K in size, so the carriers' own conduction of heat would leave a poor thermoelectric."]}, "run_times": {"this_property": ["r²SCAN+SOC single point with band energies, 4 runs (2 atoms, 13×13×13 k-mesh): from 9 s (bands at 253 k-points) to 13 s (bands at 278 k-points) on 4 vCPUs (Intel Xeon), summing to 44 s.", "BoltzTraP2, band interpolation and Boltzmann transport (2 atoms, 8 bands, 805 irreducible k-points): 73 s on 4 vCPUs (AMD EPYC).", "BoltzTraP2, band interpolation and search for valleys (2 atoms, 8 bands, 805 irreducible k-points): 63 s on 4 vCPUs (AMD EPYC).", "Together these used 12 vCPU-minutes."]}}